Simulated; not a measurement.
{"formula": "Ba4N2HCl", "space_group": "R-3m", "property": "effective masses", "method": {"name": "r²SCAN+rVV10 without spin–orbit coupling or phonons, as the bare bands' conductivity masses, averaged over each edge's carriers at 300 K", "program": "The DFT code and BoltzTraP2 26.3.1", "known_error": "In our tests against HSE06 with spin–orbit coupling, r²SCAN's mean masses were 8% off for the electrons of 12 semiconductors and 13% off for the holes of nine, which were mostly too light."}, "notes": ["A carrier's mass is the harmonic mean over directions.", "The distance to the next band is the least at one k-point, among the states within 0.1 eV of the edge.", "Coordinates of k are in the reciprocal axes of the conventional cell.", "The remaining notes are on the crystal's structure and ground state.", "The gap in r²SCAN+rVV10 is typically 20 to 30% too narrow, by our tests."], "values": {"electron_mass_mₑ": 0.74, "electron_masses_by_direction_mₑ": {"in the ab plane": 0.68, "along c": 0.87}, "electron_density_of_states_mass_mₑ": 1.6, "effective_density_of_conduction_states_at_300_K_per_cm3": 5.3e+19, "conduction_bottom_at": "zone-boundary point k = (0, 0.5, 1)", "distance_to_the_next_conduction_band_eV": 0.24, "hole_mass_mₑ": 2.3, "hole_masses_by_direction_mₑ": {"in the ab plane": 2.1, "along c": 2.8}, "hole_density_of_states_mass_mₑ": 5.8, "effective_density_of_valence_states_at_300_K_per_cm3": 3.5e+20, "valence_top_at": "zone-boundary point k = (0.5, 0, 0.5)", "distance_to_the_next_valence_band_eV": 0.07}, "structure": {"cell": {"a": 4.031, "c": 43.288}, "sites": [["Ba", "6c", 0, 0, 0.1126], ["Ba", "6c", 0, 0, 0.3773], ["N", "6c", 0, 0, 0.2548], ["H", "3a", 0, 0, 0], ["Cl", "3b", 0, 0, 0.5]], "relaxed_in": "r²SCAN+rVV10", "starting_structure": "a calculated one, made by putting other elements into a structure from the Materials Project or the Crystallography Open Database and relaxing it with the learned potential PET-OMat"}, "ground_state": {"method": "r²SCAN+rVV10", "program": "dft", "energy_above_hull_meV_per_atom": 11, "magnetic_order": "none"}, "run_times": {"this_property": ["r²SCAN+rVV10 single point with band energies (8 atoms, 64 k-points, bands at 33 k-points): 10 s on 4 vCPUs (Intel Xeon).", "r²SCAN+rVV10 single point with band energies, 4 runs (8 atoms, 64 k-points): from 5 s to 11 s (both of those: bands at 320 k-points) on 16 vCPUs, summing to 30 s.", "BoltzTraP2, band interpolation and Boltzmann transport (8 atoms, 8 bands, 429 irreducible k-points): 5 s on 4 vCPUs (Intel Xeon).", "Together these used 9.0 vCPU-minutes."]}}